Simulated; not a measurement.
{"formula": "CaMgAuAl", "space_group": "C2/m", "property": "Bader charges", "method": {"name": "r²SCAN, with Bader's analysis of the density", "program": "our DFT code", "known_error": "In our tests on over 100 crystals, our DFT code's and VASP's mean charges of an element differed by 0.01 e in the median, and by about 0.3 e at most, in perchlorates, where our DFT code's match a calculation with all the electrons."}, "notes": ["A Bader charge is not an oxidation state: in a salt it's usually smaller, and in an alloy it also counts how the atoms share the space.", "Our own script averages the atoms' charges, and gives any maximum of the density on a bond between two like atoms of a non-metal or metalloid to those atoms.", "Electrons between the atoms, as in an electride, count as an atom's unless the density has a maximum there.", "The values leave out spin–orbit coupling."], "values": {"mean_charges_e": {"Ca": 1.36, "Mg": 1.05, "Au": -3.16, "Al": 0.76}, "mean_basin_volumes_Å3": {"Ca": 14.8, "Mg": 13.5, "Au": 42.6, "Al": 16.9}}, "structure": {"cell": {"a": 10.405, "b": 4.431, "c": 7.636, "beta": 93.33}, "sites": [["Ca", "4i", 0.0639, 0, 0.2647], ["Mg", "4i", 0.3445, 0, 0.0589], ["Au", "4i", 0.2209, 0, 0.7254], ["Al", "4i", 0.3554, 0, 0.4444]], "relaxed_in": "r²SCAN", "starting_structure": "a calculated one from the Open Quantum Materials Database"}, "ground_state": {"method": "r²SCAN", "program": "our DFT code", "energy_above_hull_meV_per_atom": 22, "magnetic_order": "none"}, "run_times": {"this_property": ["Our DFT code, r²SCAN single point with Bader charges (8 atoms, 576 k-points): 9 s on 16 vCPUs (AMD EPYC)."]}}